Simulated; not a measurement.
{"formula": "Zr9Cu2P4", "space_group": "P4/mbm", "property": "electric field gradients and quadrupole couplings", "method": {"name": "r²SCAN", "program": "dft", "known_error": "In our tests on 74 crystals, 83 quadrupole couplings of various elements lay typically 10% from the measured ones, and within 25% four times in five, though small ones can be far off."}, "notes": ["The gradients are for atoms at rest. Vzz is the tensor's principal value of largest size. A coupling is the size of eQVzz/h, for the isotope's tabulated quadrupole moment Q (Stone, IAEA, INDC(NDS)-0833, 2021). A site's number counts its element's sites in the structure's order."], "caution": "Some of these results are doubtful; see the notes after them.", "values": {"sites": {"Zr1": {"Vzz_1e21_V_per_m2": -5.36, "asymmetry": 0.0, "isotope": "91Zr", "quadrupole_coupling_size_MHz": 22.8, "highest_NQR_line_MHz": 6.84}, "Zr2": {"Vzz_1e21_V_per_m2": -7.22, "asymmetry": 0.27, "isotope": "91Zr", "quadrupole_coupling_size_MHz": 30.7, "highest_NQR_line_MHz": 9.08}, "Zr3": {"Vzz_1e21_V_per_m2": -3.64, "asymmetry": 0.27, "isotope": "91Zr", "quadrupole_coupling_size_MHz": 15.5, "highest_NQR_line_MHz": 4.58}, "Zr4": {"Vzz_1e21_V_per_m2": -4.06, "asymmetry": 0.48, "isotope": "91Zr", "quadrupole_coupling_size_MHz": 17.3, "highest_NQR_line_MHz": 4.98}, "Cu": {"Vzz_1e21_V_per_m2": 1.73, "asymmetry": 0.96, "Vzz_axis": "at right angles to c", "isotope": "63Cu", "quadrupole_coupling_size_MHz": 9.22, "highest_NQR_line_MHz": 5.27}, "P": {"Vzz_1e21_V_per_m2": -1.07, "asymmetry": 0.94}}}, "structure": {"cell": {"a": 12.109, "c": 3.694}, "sites": [["Zr", "2a", 0, 0, 0], ["Zr", "4g", 0.0961, 0.5961, 0], ["Zr", "4h", 0.3827, 0.8827, 0.5], ["Zr", "8j", 0.1024, 0.8198, 0.5], ["Cu", "4g", 0.2563, 0.7563, 0], ["P", "8i", 0.0536, 0.2248, 0]], "relaxed_in": "r²SCAN", "starting_structure": "a guess, made by putting other elements into another crystal's structure, and relaxing or resizing it with learned potentials"}, "ground_state": {"method": "r²SCAN", "program": "dft", "energy_above_hull_meV_per_atom": 0, "magnetic_order": "none"}, "notes_on_the_results": {"notes": ["By Löwdin's projections, Cu's d orbitals hold 9.61 electrons, and dxy + dx²−y² − (dxz + dyz)/2 − dz² is +0.01, with z along the axis of Vzz. These counts move charge from anions to cations, so they compare only between sites with like neighbours, and to about 0.03 electron. A positive imbalance makes Vzz more positive, but uneven p orbitals, which aren't counted, often outweigh it.", "At Zr1, Zr2, Zr3, Zr4 and P, a coarser mesh of k-points may change the gradient by up to a quarter, or by 0.04 × 10²¹ V/m² where it is small.", "Where the asymmetry is near 1, Vzz's sign and axis say little."]}, "run_times": {"this_property": ["r²SCAN single point with electric field gradients, 2 runs (30 atoms): 15 s (108 k-points) and 30 s (180 k-points) on 16 vCPUs (AMD EPYC).", "r²SCAN single point (30 atoms, 162 k-points): 28 s on 16 vCPUs (AMD EPYC).", "Together these used 19 vCPU-minutes."]}}